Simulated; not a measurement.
{"formula": "FeNi7Pd2", "space_group": "P2/m", "property": "electric field gradients and quadrupole couplings", "method": {"name": "r²SCAN", "program": "our DFT code", "known_error": "In our tests on 74 crystals, none a known magnet or with a U, 83 quadrupole couplings lay typically 10% from the measured ones, but small ones can be far off, and in four salts with nearly degenerate d orbitals Fe's Mössbauer splittings were mostly 1.6 to 3 times too large."}, "notes": ["The gradients are for atoms at rest. Vzz is the tensor's principal value of largest size. A coupling is the size of eQVzz/h, for the isotope's tabulated quadrupole moment Q (Stone, IAEA, INDC(NDS)-0833, 2021). A site's number counts its element's sites in the structure's order.", "The gradient at Pd is what is left of large parts that cancel. In our repeats of gradients over 0.3 × 10²¹ V/m² that passed our other checks, our DFT code's and VASP's sizes differed by over a quarter at 3 of 36 sites of Pd and 12 of 55 of Pt.", "The gradient at Ni1, Ni2, Ni3 and Ni4 is less sure than the known error says. In our repeats of gradients over 0.3 × 10²¹ V/m² that passed our other checks, our DFT code's and VASP's sizes differed by over a quarter at 17 of 48 sites of Ni and 12 of 44 of Ir, against 4% of all others.", "The gradients are those of the magnetic state, whose order, uneven filling of the orbitals or slight distortion can give a site a gradient or an asymmetry that the structure's symmetry forbids. Where it makes a site's atoms differ, the largest is given. An NQR line leaves out the hyperfine field of that order, which would split it.", "The remaining notes are on the crystal's structure and ground state.", "r²SCAN puts the magnetic metals Cr, Fe and Co too low in energy beside many of their compounds, so one that has been made can seem unstable, most of all where that element is among its competing phases.", "r²SCAN can give a metal moments that are too large, or that the real one lacks, and can choose the wrong order."], "caution": "Some of these results are doubtful; see the notes after them.", "values": {"sites": {"Fe": {"Vzz_1e21_V_per_m2": 2.1, "asymmetry": 0.03}, "Ni1": {"Vzz_1e21_V_per_m2": 0.37, "asymmetry": 0.82, "Vzz_axis": "along b (towards a neighbouring Ni)", "isotope": "61Ni", "quadrupole_coupling_size_MHz": 1.46, "highest_NQR_line_MHz": 0.809}, "Ni2": {"Vzz_1e21_V_per_m2": 1.0, "asymmetry": 0.47, "Vzz_axis": "at 64° to its shortest bond (to Ni)", "isotope": "61Ni", "quadrupole_coupling_size_MHz": 3.92, "highest_NQR_line_MHz": 2.03}, "Ni3": {"Vzz_1e21_V_per_m2": -1.12, "asymmetry": 0.5, "Vzz_axis": "at 34° to its shortest bond (to Ni)", "isotope": "61Ni", "quadrupole_coupling_size_MHz": 4.38, "highest_NQR_line_MHz": 2.28}, "Ni4": {"Vzz_1e21_V_per_m2": -2.14, "asymmetry": 0.36, "Vzz_axis": "at 34° to its shortest bond (to Ni)", "isotope": "61Ni", "quadrupole_coupling_size_MHz": 8.38, "highest_NQR_line_MHz": 4.28}, "Pd": {"Vzz_1e21_V_per_m2": 1.76, "asymmetry": 0.37, "isotope": "105Pd", "quadrupole_coupling_size_MHz": 28.1, "highest_NQR_line_MHz": 8.22}}}, "structure": {"cell": {"a": 6.516, "b": 2.645, "c": 6.783, "beta": 92.82}, "sites": [["Fe", "1a", 0, 0, 0], ["Ni", "1h", 0.5, 0.5, 0.5], ["Ni", "2m", 0.4406, 0, 0.2111], ["Ni", "2n", 0.147, 0.5, 0.2818], ["Ni", "2n", 0.3008, 0.5, 0.944], ["Pd", "2m", 0.1811, 0, 0.6234]], "relaxed_in": "r²SCAN", "starting_structure": "a calculated one from the Alexandria database"}, "ground_state": {"method": "r²SCAN", "program": "our DFT code", "energy_above_hull_meV_per_atom": 100, "magnetic_order": "ferromagnetic"}, "notes_on_the_results": {"notes": ["By Löwdin's projections, Ni2's d orbitals hold 8.81 electrons, and dxy + dx²−y² − (dxz + dyz)/2 − dz² is +0.01, with z along the axis of Vzz; Ni3's d orbitals hold 8.79 electrons, and dxy + dx²−y² − (dxz + dyz)/2 − dz² is −0.02, with z along the axis of Vzz; Ni4's d orbitals hold 8.81 electrons, and dxy + dx²−y² − (dxz + dyz)/2 − dz² is −0.06, with z along the axis of Vzz. These counts move charge from anions to cations, so they compare only between sites with like neighbours, and to about 0.03 electron. A positive imbalance makes Vzz more positive, but uneven p orbitals, which aren't counted, often outweigh it.", "At Fe and Pd, a coarser mesh of k-points may change the gradient by up to a quarter, or by 0.04 × 10²¹ V/m² where it is small.", "Where the asymmetry is near 1, Vzz's sign and axis say little.", "The remaining notes are on the crystal's structure and ground state.", "Started from a learned potential's guess instead, DFT relaxes the crystal into another form, with space group P2/m and 11.66 Å³ per atom, which is 25 meV per atom lower, and which the energy above the hull doesn't count."]}, "run_times": {"this_property": ["Our DFT code, r²SCAN single point with electric field gradients, 2 runs (10 atoms, spin-polarised): 3.3 min (3,276 k-points) and 3.6 min (1,568 k-points) on 16 vCPUs.", "Our DFT code, r²SCAN single point (10 atoms, 780 k-points, spin-polarised): 3.5 min on 16 vCPUs (Intel Xeon).", "Together these used 2.8 vCPU-hours."]}}